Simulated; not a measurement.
{"property": "adsorption energy beyond DFT", "adsorbate": "SiH4", "adsorbate_name": "silane", "adsorbate_formula": "H4Si", "surface": "bare wurtzite ZnO(10-10)", "series": ["Adsorption of the hydrides of Si, P, S and Cl on bare wurtzite ZnO(10-10), changing the element", "Adsorption of the chlorosilanes on bare wurtzite ZnO(10-10), changing the number of Cl", "Adsorption of the dimethylaminosilanes on bare wurtzite ZnO(10-10), changing the number of amino groups", "Adsorption of the compounds SiX4 on bare wurtzite ZnO(10-10), changing the ligands", "Adsorption of the compounds MH4 on bare wurtzite ZnO(10-10), changing the central atom M", "Adsorption of SiH4 on the bare nonpolar faces of hexagonal semiconductors, changing the compound", "Adsorption of SiH4 on bare oxides, changing the oxide", "Adsorption of SiH4 on wurtzite ZnO(10-10), changing how the surface is ended"], "definition": "The energy of the slab with one adsorbate, less those of the relaxed clean slab and the free adsorbate, so that a negative one means binding. It has no zero-point, thermal or spin–orbit term.", "slab": "The slab was cut from the bulk crystal, with 4 bilayers, of which the lowest 2 are held. Its back is bare and relaxed. Its cell has 64 Zn and 64 O, and one adsorbate on one side, which is 0.75 per nm².", "structures": "A value beyond DFT is from single points on r²SCAN+rVV10's lattice and structures, and not at its own minimum. The structure with the adsorbate is the lowest found in which it stays whole, from poses that learned potentials proposed. Its H is near enough to the surface's Zn for a long or partial bond.", "methods": {"RPA": "Exact exchange and the RPA's correlation on PBEsol's orbitals, with PAW, cutoffs of 570 eV for the orbitals and 200 eV for the response, and the DFT code's own corrections for that cutoff and for the mesh. It takes the whole slab, without spin, in a cell 24 Å high, with the Γ point, and the free adsorbate in a box. rSE adds renormalised single excitations.", "the functionals": "Plane-wave PAW DFT, with a dipole correction and Gaussian smearing of 0.01 eV, extrapolated to none. r²SCAN+rVV10 relaxed the slabs at a cutoff of 570 eV with the Γ point. rev-vdW-DF2, RPBE-D3, HSE06-D3 and ωB97M-V are self-consistent single points on those structures, at 510 eV (570 for ωB97M-V). D3 is the dftd3 library's, with zero damping for RPBE and Becke–Johnson damping for HSE06. The free adsorbate is in a box, at Γ. The DFT code's cutoffs are the middle of a smooth edge, and its single points have its search for lower electronic states. The slab's runs have no spin, and that with the adsorbate was tested for a magnetic state."}, "known_errors": {"beyond DFT": "This sort of face and adsorbate is unchecked against measurements. Against 25 measured energies of small molecules on bare MgO, TiO₂ and ZnO, RPA+rSE erred by 0.15 eV (24%) on average, nearly all by binding too strongly, which met our marks; RPA erred by 0.09 eV (15%) on average, which met our marks; r²SCAN+rVV10 erred by 0.12 eV (20%) in the same cases. In 76 adsorptions on covalent faces, mostly weak ones (with a median of 0.4 eV), correcting a cluster to CCSD(T) moved RPA+rSE by 0.03 eV (6%) on average, and the RPA alone lay 0.09 eV (17%) from the result. In tests of convergence alone, a finer mesh or a higher response cutoff moved the RPA by 0.01 eV (1%) on average.", "the functionals": "Against 25 measured energies of small molecules on bare MgO, TiO₂ and ZnO, r²SCAN+rVV10 passed our check. It missed them by 0.12 eV on average (20% of their mean), always binding too strongly, and changes between like cases by 0.08 eV (23%). The other methods' errors in the energies were 9% in rev-vdW-DF2, 17% in RPBE-D3, 24% in HSE06-D3 and 19% in ωB97M-V. None of those adsorbates had Si, so this case counts as unchecked. In 76 adsorptions of molecules on silicon and, less often, its oxide and nitride, mostly weak ones, the mean differences from our values corrected to CCSD(T) were 8% (0.05 eV) for r²SCAN+rVV10, 10% for rev-vdW-DF2, 12% for ωB97M-V, 15% for RPBE-D3 and 17% for HSE06-D3. In 70 random cases, two searches that were at least as thorough as this one differed by over 0.05 eV in five (by up to 1.2 eV, or about 50%), and in a sixth only one of them found a minimum with the molecule whole. So a lower structure is missed in a few per cent or more. In 25 cases, 1.3 to 2 times the area moved the energy by 0.02 eV on average (1%), and 0.19 at most. In 27 cases on nine crystalline faces, a slab half as thick again moved it by 0.01 eV on average (1%) and 0.08 at most, but on rutile TiO₂(110) the thickness moved it by up to 0.3 eV (12%)."}, "notes": ["In r²SCAN+rVV10 the search also met a lower product of a reaction, so the whole adsorbate is at best metastable."], "adsorption_energy_eV": {"RPA+rSE": -0.47, "RPA": -0.31, "r²SCAN+rVV10": -0.53, "rev-vdW-DF2": -0.44, "RPBE-D3": -0.53, "HSE06-D3": -0.56, "ωB97M-V": -0.5}, "agreement": "All the methods agree on the sign.", "parts_of_RPA+rSE_eV": {"without_correlation": 0.31, "RPA_correlation": -0.62, "single_excitations": -0.16}, "structure": {"about": "In Å, from the slab's nearest atom, with z along the outward normal.", "cell_ang": [[12.903, 0.0, 0.0], [0.0, 10.392, 0.0], [0.0, 0.0, 26.0]], "adsorbate": ["Si 0.39 -1.79 2.61", "H 1.72 -2.14 2.08", "H -0.49 -2.93 2.90", "H -0.32 -0.86 1.64", "H 0.55 -0.94 3.82"], "nearest_atoms_of_the_slab": ["Zn 0.00 0.00 0.00", "O 3.23 -3.33 0.16", "O -1.60 -0.74 -0.81", "O 0.02 -3.29 0.18", "Zn 1.64 -2.70 -0.68", "O 0.01 1.85 0.16", "O 1.61 -0.74 -0.79", "Zn -1.60 -2.70 -0.67", "Zn 3.23 0.07 -0.19", "Zn -3.21 0.08 -0.20", "Zn 0.01 -5.11 -0.18", "O -3.20 -3.32 0.17"]}, "run_times": ["the RPA on PBEsol's orbitals, in the DFT code (133 atoms): 81 s on one H100.", "the RPA on PBEsol's orbitals, in the DFT code (128 atoms): 71 s on one H200.", "the RPA on PBEsol's orbitals, for the free adsorbate, in the DFT code (5 atoms): 13 s on one H200."]}